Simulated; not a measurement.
{"formula": "LaScCu2Si2", "space_group": "P-3m1", "property": "plasma frequency and Fermi velocity", "method": {"name": "r²SCAN", "program": "The DFT code and BoltzTraP2 26.3.1", "known_error": "In our tests on 28 metals, its plasma frequencies missed the measured ones by 13% in the median and were mostly too high, most of all in the magnets Fe and FeSn, at 1.7 and 2.6 times the measured."}, "notes": ["BoltzTraP2 interpolated the bands from 214 irreducible k-points. The sums over the Fermi surface are at 300 K, without spin–orbit coupling. The plasma frequency is Drude's, unscreened. All electrons are taken to have one mean free path λ, which isn't calculated. Correlations that make electrons heavier are left out."], "values": {"plasma_frequency_eV": 2.78, "rms_fermi_velocity_1e5_m_per_s": 3.98, "resistivity_times_mean_free_path_1e-16_ohm_m2": 27.6, "lowest_plasma_frequency_eV": 1.92, "highest_plasma_frequency_eV": 3.13, "resistivity_times_mean_free_path_along_best_axis_1e-16_ohm_m2": 23.1, "resistivity_times_mean_free_path_along_worst_axis_1e-16_ohm_m2": 45.4}, "structure": {"cell": {"a": 4.153, "c": 7.378}, "sites": [["La", "1a", 0, 0, 0], ["Sc", "1b", 0, 0, 0.5], ["Cu", "2d", "1/3", "2/3", 0.3136], ["Si", "2d", "1/3", "2/3", 0.7158]], "relaxed_in": "r²SCAN", "starting_structure": "a calculated one from the Alexandria database"}, "ground_state": {"method": "r²SCAN", "program": "dft", "energy_above_hull_meV_per_atom": 0, "magnetic_order": "none"}, "notes_on_the_results": {"notes": ["The plasma frequency is 3.13 eV in the ab plane and 1.92 along c, with a root mean square of 2.78. On their own k-mesh, these sums have 0.34 states per eV and atom at the Fermi level.", "The resistivity times λ is 23.1 × 10⁻¹⁶ Ω m² in the ab plane and 45.4 along c, with a harmonic mean of 27.6."]}, "run_times": {"this_property": ["r²SCAN single point with band energies, 2 runs (6 atoms, 450 k-points): 17 s (bands at 94 k-points) and 23 s (bands at 214 k-points) on 4 vCPUs (AMD EPYC).", "r²SCAN single point with band energies (6 atoms, 450 k-points, bands at 320 k-points): 8 s on 16 vCPUs (AMD EPYC).", "BoltzTraP2, band interpolation and Boltzmann transport, 2 runs (6 atoms, 5 bands): 5 s (94 irreducible k-points) and 5 s (214 irreducible k-points) on 4 vCPUs (AMD EPYC).", "Together these used 5.5 vCPU-minutes."]}}